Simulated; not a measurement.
{"formula": "Cu2CdGeTe3S", "space_group": "Cm", "property": "point defect", "of": {"defect": "Co on Cu's site"}, "method": {"name": "DD-RSH-CAM supercell at one k-point, with the atoms held where r²SCAN+rVV10 left them after a search in PBEsol, and corrected for its size", "program": "VASP 6.6.1, with our DFT code for the band gap and the permittivities, and pydefect 0.10.1 for the correction", "known_error": "Only four levels of V to Ni in semiconductors were checked, which were 0.5 eV from measured ones on average and up to 1.2."}, "notes": ["Those differ slightly, which adds to the error of any difference between the runs, and can by itself fail a check.", "Only the nearest neighbours are listed, so longer bonds may be left out.", "The remaining notes are on the crystal's structure and ground state.", "The ground state's two gaps alone don't show whether spin–orbit coupling has inverted the bands.", "r²SCAN+rVV10 puts Cu's and Ag's filled d levels too high, so such a compound's gap is typically 0.6 to 1.1 eV too narrow, and can close."], "caution": "Some of these results are doubtful; see the notes after them.", "values": {"host_band_gap_eV": 0.9, "stable_charges": [1, 0], "further_charges_may_be_stable": true, "transition_levels": [{"charges": "+1/0", "above_valence_band_eV": null, "below_conduction_band_eV": null}]}, "structure": {"cell": {"a": 8.445, "b": 8.477, "c": 7.086, "beta": 125.56}, "sites": [["Cu", "4b", 0, 0.2242, 0], ["Cd", "2a", 0.4713, 0, 0.4572], ["Ge", "2a", 0.0076, 0, 0.4664], ["Te", "2a", 0.6253, 0, 0.1921], ["Te", "4b", 0.1309, 0.2377, 0.7524], ["S", "2a", 0.0962, 0, 0.2144]], "relaxed_in": "r²SCAN+rVV10", "starting_structure": "a calculated one from the Open Quantum Materials Database"}, "ground_state": {"method": "r²SCAN+rVV10", "program": "our DFT code", "energy_above_hull_meV_per_atom": 34, "magnetic_order": "none"}, "notes_on_the_results": {"notes": ["Charges from +4 to −2 were calculated, in a supercell of 48 atoms whose images lie 11.0 Å apart. There, at one mean-value k-point, away from Γ, VASP relaxed 37 defect structures with PBEsol, and then, with r²SCAN+rVV10, the best at each charge that the defect held. A relaxation stops, often at its first step in the second functional, once it is predicted to gain under 4 meV more in the first or 8 meV in the second, and that gain is counted. One that runs out of steps may have up to 50 meV left. The size correction (after Kumagai and Oba) uses a static permittivity of 12.4 to 13.9 by axis, from our DFT code's perturbation theory with r²SCAN. That functional gives this crystal a direct gap of only 0.28 eV, so the permittivity is a rough one, from a coarse k-mesh that avoids the points of high symmetry.", "VASP then ran DD-RSH-CAM on three of the defect's structures and on the perfect cell, with the atoms held. Those are the states that were stable in r²SCAN or might become so, with any other spin that lay lowest in PBEsol but that neither of the two could hold, and the hybrid hasn't tested any other charge. The valence-band top is the perfect cell's highest level, moved by r²SCAN's step from its k-point to the true top, and the gap of 0.9 eV is DD-RSH-CAM's by our DFT code. These values leave out spin–orbit coupling, which narrows the ground state's gap by 0.08 eV. DD-RSH-CAM's share of exact exchange falls from 100% at short range to 8% at long range, which is the inverse of the crystal's electronic permittivity, and is half way between at 0.4 Å. In our tests DD-RSH-CAM gives Cu₂O its measured gap, but makes those of CuCl, CuBr and CuI 0.5 to 0.8 eV too wide.", "As the Fermi level rises through the gap, the defect's charge goes from +1 to 0. (+1/0) isn't settled: at a charge of 0, a further electron may well be held like the one before it, but this method can't show by how much. It isn't known whether the defect can turn negative.", "Counting from the valence-band top, the study from r²SCAN+rVV10's energies, in HSE06's gap of 0.8 eV, has (+1/0) at 0.38 eV. That puts (+1/0) 0.38 eV below HSE06's conduction-band bottom.", "At a charge of +1, with three unpaired electrons and 96% of the atoms' spin on one Co, it has 1 S at 2.25 Å and 3 Te at 2.57 to 2.61 Å, where Cu had 1 S at 2.27 Å and 3 Te at 2.56 to 2.60 Å.", "In DD-RSH-CAM some of the charge is in a band at a charge of +2, so that state is left out.", "At a charge of +4 at least one starting structure didn't settle, or rearranged the whole cell, and is left out. Where Co has a partly filled d or f shell, its levels are less sure, since its structures and spins come from semilocal functionals, and a hybrid too can misplace such a shell.", "These further numbers aren't settled. By DD-RSH-CAM's own states, at +2, +1 and 0, (+1/0) lies 0.63 eV inside the conduction band."]}, "run_times": {"this_property": ["Our DFT code, r²SCAN DFPT permittivity and Born charges with their ground state (8 atoms, 200 k-points, further k-points of its own for the field's response): 2.9 min on 16 vCPUs (AMD EPYC).", "Our DFT code, RPA@r²SCAN dielectric matrix at one q-point with its ground state (8 atoms, 4 k-points, 861 empty bands, 150 eV screening cutoff): 17 s on 16 vCPUs (AMD EPYC).", "Our DFT code, DD-RSH-CAM single point, 2 runs (8 atoms, 75 k-points): 70 s to 2.0 min each on 16 vCPUs.", "Our DFT code, DD-RSH-CAM's screened stand-in single point with band energies (8 atoms, 75 k-points, bands at 3 k-points): 2.1 min on 16 vCPUs (AMD EPYC).", "Our DFT code, r²SCAN single point, 2 runs (8 atoms): 8 s (48 k-points) and 20 s (200 k-points) on 4 vCPUs (AMD EPYC).", "Our DFT code, r²SCAN single point with band energies (8 atoms, 120 k-points, bands at 172 k-points): 15 s on 16 vCPUs (AMD EPYC).", "Our DFT code, r²SCAN single point with band energies, 2 runs (8 atoms): 13 s (120 k-points, bands at 10 k-points) and 16 s (100 k-points, bands at 4 k-points) on 4 vCPUs.", "Our DFT code, HSE06 single point with band energies, 2 runs (8 atoms, 75 k-points): 62 s (bands at 3 k-points) and 2.4 min (bands at 5 k-points) on 16 vCPUs.", "Our DFT code, HSE06 single point (8 atoms, 75 k-points): 70 s on 16 vCPUs (AMD EPYC).", "Our DFT code, r²SCAN DFPT permittivity and Born charges with their ground state (8 atoms, 45 k-points): 10 min on 4 vCPUs (Intel Xeon 6975P-C).", "Our DFT code, r²SCAN DFPT Γ-point phonons with their ground state (8 atoms, 45 k-points): 47 min on 4 vCPUs (Intel Xeon 6975P-C).", "pydefect, finite-size charge corrections, 39 runs: 2 to 3 s each on 4 vCPUs, summing to 1.7 min.", "Its runs, timed or not, include those on the perfect crystal, and the semilocal search for the defect's structures."]}}